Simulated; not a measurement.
{"formula": "Y3Mg2Sb3O14", "space_group": "R-3m", "property": "Seebeck coefficient against doping and temperature", "of": {"carriers": "holes"}, "method": {"name": "Boltzmann equation at a constant relaxation time, on HSE06's bands with spin–orbit coupling, as our own script fitted them to its levels and r²SCAN's", "program": "The DFT code and BoltzTraP2 26.3.1", "known_error": "In our only tests with gaps over 1 eV in r²SCAN, on three oxides and TiCoSb, whose gaps reach 2.2 eV, it fell short of all 14 measured coefficients, typically by a third."}, "notes": ["BoltzTraP2 interpolated the bands from 92 k-points that symmetry leaves distinct, and misses further points near the edges by about 3 meV.", "Each mass is that of one parabolic band with as many holes and the same conductivity or Seebeck coefficient.", "The values without an axis are for grains of all orientations side by side.", "While one sign of carrier conducts, the coefficient depends on how the relaxation time changes with energy, and not on its length. The second set of values has scattering in proportion to the density of states, which in doped crystals missed measurements by more, nearly always falling short, and sometimes had the wrong sign.", "Doping only moves the Fermi level in the static crystal's bands, which is crude at 10²¹ per cm³. Phonon drag and polarons are left out, and whether the crystal can be so doped or so heated isn't calculated.", "The remaining notes are on the crystal's structure and ground state.", "The gap in r²SCAN is typically 20 to 30% too narrow, by our tests."], "caution": "Some of these results are doubtful; see the notes after them.", "values": {"net_doping_per_cm3": [1e+18, 1e+19, 1e+20, 1e+21], "seebeck_coefficient_microvolt_per_K": {"300 K": [719, 521, 324, 140], "600 K": [785, 587, 388, 192], "900 K": [819, 621, 422, 224]}, "seebeck_coefficient_with_scattering_by_density_of_states_microvolt_per_K": {"300 K": [665, 467, 272, 99], "600 K": [745, 547, 349, 157], "900 K": [786, 588, 390, 193]}, "seebeck_coefficient_by_axis_microvolt_per_K": {"a": {"300 K": [722, 524, 327, 142], "600 K": [789, 591, 392, 196], "900 K": [827, 628, 430, 233]}, "c": {"300 K": [717, 519, 322, 140], "600 K": [782, 584, 386, 188], "900 K": [814, 615, 417, 218]}}, "conductivity_over_relaxation_time_1e18_per_ohm_m_s": {"300 K": [0.016, 0.16, 1.5, 14], "600 K": [0.012, 0.12, 1.2, 11], "900 K": [0.0092, 0.092, 0.91, 8.5]}, "conductivity_over_relaxation_time_by_axis_1e18_per_ohm_m_s": {"a": {"300 K": [0.009, 0.09, 0.9, 8.5], "600 K": [0.0072, 0.072, 0.71, 6.7], "900 K": [0.0056, 0.056, 0.55, 5.2]}, "c": {"300 K": [0.029, 0.29, 2.8, 26], "600 K": [0.022, 0.22, 2.2, 20], "900 K": [0.016, 0.16, 1.6, 15]}}, "fermi_level_below_the_valence_band_top_eV": {"300 K": [-0.15, -0.09, -0.03, 0.05], "600 K": [-0.36, -0.25, -0.13, 0.01], "900 K": [-0.6, -0.42, -0.24, -0.05]}, "conductivity_mass_in_electron_masses": {"300 K": [1.8, 1.8, 1.8, 1.9], "600 K": [2.3, 2.3, 2.3, 2.5], "900 K": [3.1, 3.1, 3.1, 3.3]}, "seebeck_mass_in_electron_masses": {"300 K": [5.7, 5.7, 5.7, 5.6], "600 K": [4.8, 4.8, 4.8, 4.5], "900 K": [4.1, 4.1, 4.1, 3.9]}, "highest_power_factor_over_relaxation_time_1e10_W_per_m_K2_s": {"300 K": 29, "600 K": 41, "900 K": 43}, "doping_at_that_power_factor_per_cm3": {"300 K": 8e+20, "600 K": 1e+21, "900 K": 1e+21}, "seebeck_coefficient_at_that_power_factor_microvolt_per_K": {"300 K": 158, "600 K": 192, "900 K": 224}, "gap_of_these_bands_eV": 4.88}, "structure": {"cell": {"a": 7.315, "c": 17.252}, "sites": [["Y", "9d", 0.5, 0, 0.5], ["Mg", "3a", 0, 0, 0], ["Mg", "3b", 0, 0, 0.5], ["Sb", "9e", 0.5, 0, 0], ["O", "6c", 0, 0, 0.1168], ["O", "18h", 0.136, 0.864, 0.6891], ["O", "18h", 0.146, 0.854, 0.4444]], "relaxed_in": "r²SCAN", "starting_structure": "a guess, made by putting other elements into another crystal's structure, and relaxing or resizing it with learned potentials"}, "ground_state": {"method": "r²SCAN", "program": "dft", "energy_above_hull_meV_per_atom": 0, "magnetic_order": "none"}, "notes_on_the_results": {"notes": ["The bands are r²SCAN's, corrected by a fit to HSE06's own levels at 34 k-points. Near the edges the fit misses a point that is left out of it by about 4 meV, on average.", "The bands have a gap of 4.88 eV, against a gap of 3.88 eV in r²SCAN with spin–orbit coupling.", "Within 0.3 eV of their top, the valence bands have maxima at the zone-boundary point k = (0, 0, 1.5) (one valley, shared by 2 bands), at Γ (one valley), at Γ (one valley, 0.02 eV lower), at Γ (one valley, 0.22 eV lower) and further off at other points. Here k is in the reciprocal axes of the conventional cell. Valleys with a barrier of under 15 meV between them count as one.", "The highest power factor is sought among the dopings of 10¹⁷ to 10²¹ per cm³ that give the coefficient the carriers' own sign, and leave the Fermi level within 0.5 eV of the gap. At 600 and 900 K it is still rising at one of those limits."]}, "run_times": {"this_property": ["r²SCAN+SOC single point with band energies, 5 runs (22 atoms, 50 k-points): from 12 s (bands at 4 k-points) to 30 s (bands at 52 k-points) on 16 vCPUs (AMD EPYC), summing to 1.8 min.", "Gaussian-process model of a hybrid's correction to the bands, 3 runs: 1 to 2 s each on 4 vCPUs (AMD EPYC), summing to 5 s.", "HSE06+SOC single point with band energies, 3 runs (22 atoms, 16 k-points, light settings): from 91 s to 1.7 min (both of those: bands at 9 k-points) on 32 vCPUs (AMD EPYC), summing to 4.9 min.", "BoltzTraP2, band interpolation and Boltzmann transport (22 atoms, 15 bands, 92 irreducible k-points): 7 s on 4 vCPUs (AMD EPYC).", "BoltzTraP2, band interpolation and search for valleys (22 atoms, 15 bands, 92 irreducible k-points): 3 s on 4 vCPUs (AMD EPYC).", "Together these used 3.1 vCPU-hours."]}}